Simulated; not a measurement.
{"material": "amorphous SiO₂/largely crystalline HfO₂ with an oxide layer of 75% Zr and 25% Pb", "family": "dipole layers between amorphous silica and largely crystalline hafnia", "design": {"dopant": "Zr", "codopant": "Pb", "share": 25}, "added_cations_1e14_per_cm2": {"Pb": 1.81, "Zr": 5.44}, "method": "Learned potentials made this structure. NEP89 quenched the two films, and PET-MAD relaxed them, and then, with every mass set to 25 u, melted the middle of the stack at 5000 K, held it at 3200 K for 4.5 ps, cooled it to 1400 K in 9 ps and then to 100 K, and relaxed it. r²SCAN at 500 eV (PAW, Γ point, dipole correction) then relaxed it for up to 12 steps, towards 0.12 eV/Å. Atoms tagged 0 stayed where the potentials put them, and those tagged 2 moved as one body. The undoped stacks' and crystalline oxides' values were calculated beforehand in the DFT code, with the same PAW files. A threshold shift is the vacuum step of a blank, which is the same stack with a layer of HfO₂, less this stack's.", "check_against_measurements": "This method missed its check: for six elements, differences between mean shifts were 0.32 V off, where 0.25 was allowed and predicting no change gives 0.44. That supports a large change's direction, and not its size. The other quantities are unchecked. No measured shift was compared for Pb. No measured shift was compared for Zr.", "limits": "There is no silicon channel, gate metal or fixed charge, and the layer was put at the interface by hand. The potentials have no explicit long-range electrostatics. PET-MAD's energies favour large dipoles more than r²SCAN's do, so it probably exaggerates differences between layers. The slab's free faces can set its gap. The melt's height is fixed by an assumed volume for each oxide, which the added thickness mostly repeats.", "note": "This is one small glass. Its step scatters from glass to glass by 0.6 to 1.2 V, depending on the layer, so only the mean of many is a prediction. A state's shares are as the DFT code divides it among the atoms, and another division would give other shares.", "zero_of_the_shifts": "The blank only adds HfO₂ to HfO₂, which should shift nothing, yet its vacuum step lies 0.26 ± 0.05 V from that of the stack with no layer, for an unknown cause. So the zero of these shifts is unsure by about that much, and those from the blank were mostly more negative than the measured ones. This layer's mean shift is negative from the blank and positive from the stack with no layer, so the calculation doesn't show which way it moves a threshold.", "threshold_shift_of_all_cells_V": {"mean": -0.246, "standard_error": 0.059, "cells": 128, "mean_from_the_stack_with_no_layer": 0.019}, "r2SCAN": {"vacuum_step_hafnia_less_silica_eV": -1.584, "slab_gap_eV": 3.214, "highest_filled_state_shares": {"Si": 0.03, "O": 0.82, "Hf": 0.0, "Zr": 0.0, "Pb": 0.14}, "lowest_empty_state_shares": {"Si": 0.01, "O": 0.33, "Hf": 0.01, "Zr": 0.05, "Pb": 0.6}, "threshold_shift_V": 0.057, "largest_force_left_eV_per_angstrom": 0.109, "dopants": {"Pb": {"effective_coordination_number": 2.49, "oxygen_bond_angstrom": 2.287, "share_of_its_oxygens_on_Si": 0.6, "share_of_its_oxygens_on_Hf": 0.4}, "Zr": {"effective_coordination_number": 4.89, "oxygen_bond_angstrom": 2.06, "share_of_its_oxygens_on_Si": 0.39, "share_of_its_oxygens_on_Hf": 0.61}}, "Si_O_Si_bridges": 40, "oxygens_on_one_Si": 16, "O_O_bonds": 0}, "structure_from_the_learned_potentials": {"cell_angstrom": [10.5, 10.5, 30.0], "elements": "Si Si O O Si O Si O Si Si O O O O O O Si O O Si O O Si O O O O O Si O O O O Si O O Si Si O O Si O Si Si O O Si Si O O O O O O Si O O O O O O O Si O O Si O Si Si O O Si O O O Hf Hf O Hf Hf O Hf Hf O O O O O O Hf O O O O O O O O O Hf Hf O O O Hf Hf O O O Hf O O O O Hf O Hf O O Hf Hf O Hf Hf Hf Hf O O O O O Hf O Hf O O O O O Hf O O O Hf Zr Zr Zr O O O Zr Pb O O O Zr O O O O O Pb O Zr O O", "tags": "1010111100011110001000011011000000011001111000111010100111000110000100011122122211121221221112212221211211121222212111221211212111222211212111221111111111111111111111", "positions_angstrom": [[1.43, 3.672, 11.981], [3.743, 7.962, 6.478], [1.195, 1.1, 16.378], [6.683, 7.696, 8.373], [1.996, 9.514, 19.867], [1.203, 7.87, 9.806], [7.921, 9.733, 11.406], [2.702, 5.615, 9.525], [7.82, 4.75, 7.531], [2.595, 2.684, 7.807], [5.491, 1.182, 6.644], [3.98, 0.695, 13.675], [2.322, 2.288, 12.158], [8.893, 10.441, 15.519], [6.54, 10.0, 10.581], [7.615, 5.301, 9.049], [2.109, 6.927, 8.787], [10.08, 1.79, 8.643], [6.333, 6.722, 10.801], [6.416, 6.373, 9.257], [4.412, 10.348, 8.606], [3.906, 3.559, 8.126], [4.159, 0.345, 7.07], [9.246, 9.25, 10.602], [4.324, 1.983, 16.684], [9.396, 4.462, 7.367], [0.262, 9.647, 13.132], [4.446, 1.032, 11.074], [6.806, 7.455, 6.761], [1.114, 6.364, 7.655], [6.284, 1.548, 9.14], [2.072, 2.208, 9.243], [2.573, 7.153, 5.625], [4.028, 4.717, 9.247], [5.128, 5.672, 8.594], [0.534, 3.531, 10.627], [10.017, 7.96, 9.904], [6.64, 1.864, 7.575], [7.368, 5.939, 6.505], [9.575, 3.221, 15.383], [0.289, 2.97, 14.369], [4.728, 4.532, 16.038], [10.21, 0.507, 12.434], [9.496, 8.738, 6.833], [3.752, 9.564, 6.178], [1.523, 3.654, 7.134], [3.85, 1.726, 12.443], [0.591, 2.081, 9.872], [4.572, 4.279, 10.7], [0.493, 5.216, 5.438], [7.592, 8.683, 12.617], [6.892, 3.44, 7.298], [2.547, 4.835, 12.22], [9.544, 8.254, 8.394], [1.056, 6.641, 6.063], [9.59, 6.696, 10.76], [9.46, 7.856, 14.924], [0.379, 0.951, 11.025], [3.296, 7.754, 8.042], [2.926, 1.389, 6.916], [8.011, 1.134, 7.178], [8.574, 0.531, 12.22], [4.182, 4.546, 12.257], [10.473, 7.84, 5.88], [5.292, 7.533, 6.145], [9.605, 1.288, 7.149], [10.063, 10.273, 6.768], [5.373, 0.43, 9.867], [0.107, 3.94, 6.43], [7.954, 8.522, 6.291], [10.096, 2.412, 6.041], [5.337, 3.265, 16.992], [5.729, 2.348, 20.953], [5.268, 3.881, 18.486], [1.888, 4.017, 22.745], [8.607, 0.516, 24.127], [7.633, 0.325, 17.146], [4.606, 7.521, 22.552], [3.361, 0.518, 24.137], [6.022, 2.267, 23.027], [0.739, 9.16, 20.876], [2.523, 1.576, 17.839], [2.335, 4.788, 16.107], [9.858, 4.02, 22.541], [2.112, 3.648, 17.884], [9.857, 0.519, 22.545], [4.657, 2.271, 24.503], [3.422, 9.678, 20.602], [4.606, 0.522, 22.549], [0.774, 5.768, 23.027], [1.75, 3.299, 14.96], [0.497, 2.344, 20.84], [8.782, 9.411, 20.097], [9.855, 7.519, 22.542], [1.887, 7.52, 22.747], [4.491, 8.24, 15.859], [9.905, 2.27, 24.501], [7.465, 9.269, 24.551], [7.464, 5.764, 24.556], [6.961, 8.518, 19.257], [6.021, 9.268, 23.029], [1.321, 0.307, 19.12], [6.287, 0.082, 18.716], [2.214, 2.268, 24.562], [2.679, 8.144, 16.9], [9.762, 0.677, 20.053], [0.325, 5.679, 20.825], [2.215, 9.268, 24.561], [7.965, 8.776, 17.414], [3.359, 7.518, 24.139], [7.136, 0.518, 22.735], [4.607, 4.025, 22.551], [1.886, 0.518, 22.749], [2.378, 9.283, 14.906], [0.774, 2.268, 23.03], [5.927, 9.201, 20.923], [9.73, 7.554, 20.432], [5.477, 5.722, 20.889], [9.906, 9.264, 24.501], [8.61, 7.514, 24.128], [1.33, 5.418, 18.884], [7.463, 2.265, 24.55], [4.996, 0.565, 20.328], [4.148, 7.284, 20.392], [0.773, 9.267, 23.03], [9.587, 3.676, 20.59], [7.137, 4.018, 22.737], [9.148, 1.124, 18.159], [8.214, 5.572, 16.866], [3.633, 1.867, 19.563], [7.133, 7.516, 22.743], [3.359, 4.018, 24.138], [9.905, 5.765, 24.498], [8.61, 4.015, 24.126], [2.394, 8.143, 19.072], [10.498, 7.006, 18.67], [4.656, 5.769, 24.513], [0.102, 1.456, 13.752], [2.213, 5.768, 24.558], [4.58, 3.985, 20.324], [0.465, 5.492, 16.548], [7.983, 6.92, 19.936], [4.658, 9.27, 24.507], [6.019, 5.766, 23.034], [4.286, 10.359, 15.486], [4.977, 6.384, 15.046], [0.432, 10.147, 15.354], [2.806, 6.462, 15.029], [3.322, 10.144, 17.305], [0.704, 8.605, 16.727], [9.624, 7.066, 16.763], [1.798, 7.839, 13.22], [3.032, 5.463, 20.135], [6.743, 7.173, 14.838], [5.221, 7.609, 18.846], [8.788, 3.774, 17.065], [6.306, 10.264, 15.522], [10.001, 4.144, 18.7], [4.833, 5.721, 13.143], [2.724, 6.218, 17.598], [8.446, 2.147, 20.452], [7.953, 6.134, 12.097], [6.919, 2.726, 16.824], [7.738, 8.866, 14.614], [4.606, 3.109, 12.906], [0.232, 3.93, 13.059]]}, "structure_after_r2SCAN": {"cell_angstrom": [10.5, 10.5, 30.0], "elements": "Si Si O O Si O Si O Si Si O O O O O O Si O O Si O O Si O O O O O Si O O O O Si O O Si Si O O Si O Si Si O O Si Si O O O O O O Si O O O O O O O Si O O Si O Si Si O O Si O O O Hf Hf O Hf Hf O Hf Hf O O O O O O Hf O O O O O O O O O Hf Hf O O O Hf Hf O O O Hf O O O O Hf O Hf O O Hf Hf O Hf Hf Hf Hf O O O O O Hf O Hf O O O O O Hf O O O Hf Zr Zr Zr O O O Zr Pb O O O Zr O O O O O Pb O Zr O O", "tags": "1010111100011110001000011011000000011001111000111010100111000110000100011122122211121221221112212221211211121222212111221211212111222211212111221111111111111111111111", "positions_angstrom": [[1.332, 3.493, 12.024], [3.743, 7.962, 6.478], [0.856, 0.619, 16.251], [6.683, 7.696, 8.373], [1.608, 9.121, 19.675], [1.192, 7.853, 9.805], [7.816, 9.611, 11.405], [2.71, 5.624, 9.536], [7.82, 4.75, 7.531], [2.595, 2.684, 7.807], [5.491, 1.182, 6.644], [3.805, 0.48, 13.568], [2.23, 2.121, 12.12], [8.62, 10.214, 15.415], [6.479, 9.932, 10.54], [7.615, 5.301, 9.049], [2.109, 6.927, 8.787], [10.08, 1.79, 8.643], [6.346, 6.704, 10.805], [6.416, 6.373, 9.257], [4.412, 10.348, 8.606], [3.906, 3.559, 8.126], [4.159, 0.345, 7.07], [9.127, 9.042, 10.636], [3.996, 1.638, 16.529], [9.396, 4.462, 7.367], [0.194, 9.321, 12.945], [4.414, 0.984, 11.035], [6.806, 7.455, 6.761], [1.114, 6.364, 7.655], [6.284, 1.548, 9.14], [2.072, 2.208, 9.243], [2.573, 7.153, 5.625], [4.028, 4.717, 9.247], [5.128, 5.672, 8.594], [0.418, 3.357, 10.69], [9.998, 7.857, 9.887], [6.64, 1.864, 7.575], [7.368, 5.939, 6.505], [9.427, 2.767, 15.307], [0.2, 2.564, 14.357], [4.485, 4.182, 15.887], [10.182, 0.225, 12.278], [9.496, 8.738, 6.833], [3.752, 9.564, 6.178], [1.523, 3.654, 7.134], [3.755, 1.582, 12.407], [0.599, 1.963, 9.87], [4.533, 4.203, 10.686], [0.493, 5.216, 5.438], [7.412, 8.626, 12.637], [6.892, 3.44, 7.298], [2.442, 4.667, 12.21], [9.544, 8.254, 8.394], [1.056, 6.641, 6.063], [9.634, 6.528, 10.675], [9.24, 7.736, 14.815], [0.406, 0.714, 10.903], [3.296, 7.754, 8.042], [2.926, 1.389, 6.916], [8.011, 1.134, 7.178], [8.556, 0.408, 12.107], [4.08, 4.397, 12.228], [10.473, 7.84, 5.88], [5.292, 7.533, 6.145], [9.605, 1.288, 7.149], [10.063, 10.273, 6.768], [5.367, 0.416, 9.847], [0.107, 3.94, 6.43], [7.954, 8.522, 6.291], [10.096, 2.412, 6.041], [5.028, 2.901, 16.831], [5.35, 1.949, 20.751], [4.954, 3.499, 18.323], [1.498, 3.615, 22.532], [8.217, 0.114, 23.913], [7.293, 0.103, 17.001], [4.216, 7.12, 22.338], [2.97, 0.116, 23.923], [5.631, 1.866, 22.813], [0.344, 8.759, 20.671], [2.134, 1.231, 17.667], [2.155, 4.486, 15.949], [9.468, 3.618, 22.327], [1.81, 3.329, 17.754], [9.467, 0.117, 22.331], [4.266, 1.87, 24.289], [3.026, 9.304, 20.414], [4.216, 0.12, 22.335], [0.384, 5.366, 22.813], [1.654, 2.826, 14.995], [0.148, 1.962, 20.628], [8.414, 9.049, 19.833], [9.465, 7.117, 22.328], [1.497, 7.118, 22.533], [4.34, 7.972, 15.722], [9.515, 1.869, 24.287], [7.075, 8.867, 24.337], [7.074, 5.362, 24.342], [6.583, 8.183, 18.971], [5.631, 8.866, 22.815], [0.939, -0.078, 18.94], [5.946, -0.228, 18.553], [1.824, 1.866, 24.348], [2.489, 7.801, 16.758], [9.394, 0.317, 19.869], [-0.054, 5.304, 20.626], [1.825, 8.867, 24.348], [7.527, 8.514, 17.142], [2.969, 7.116, 23.925], [6.746, 0.116, 22.522], [4.216, 3.624, 22.338], [1.496, 0.116, 22.535], [2.219, 9.014, 14.806], [0.384, 1.866, 22.817], [5.505, 8.75, 20.681], [9.323, 7.169, 20.199], [5.13, 5.339, 20.67], [9.516, 8.862, 24.288], [8.22, 7.113, 23.914], [1.041, 5.076, 18.722], [7.073, 1.864, 24.336], [4.596, 0.186, 20.121], [3.835, 6.94, 20.184], [0.383, 8.866, 22.816], [9.254, 3.307, 20.376], [6.747, 3.616, 22.523], [8.807, 0.921, 18.0], [8.008, 5.151, 16.653], [3.239, 1.507, 19.406], [6.743, 7.114, 22.529], [2.969, 3.616, 23.924], [9.515, 5.364, 24.284], [8.219, 3.614, 23.912], [2.027, 7.73, 18.917], [10.123, 6.619, 18.448], [4.266, 5.367, 24.299], [0.058, 1.111, 13.632], [1.823, 5.367, 24.344], [4.2, 3.595, 20.136], [0.265, 5.167, 16.244], [7.58, 6.585, 19.665], [4.268, 8.869, 24.294], [5.629, 5.364, 22.82], [3.998, 10.129, 15.392], [4.848, 6.107, 15.011], [0.106, 9.673, 15.158], [2.642, 6.192, 14.922], [3.057, 9.811, 17.236], [0.529, 8.172, 16.537], [9.433, 6.626, 16.496], [2.0, 7.689, 12.994], [2.677, 5.1, 19.997], [6.626, 6.814, 14.775], [4.828, 7.269, 18.565], [8.51, 3.331, 16.906], [6.01, 10.083, 15.38], [9.713, 3.791, 18.491], [4.716, 5.597, 13.079], [2.472, 5.857, 17.46], [8.097, 1.787, 20.309], [7.987, 6.02, 12.039], [6.597, 2.339, 16.654], [7.414, 8.633, 14.641], [4.489, 2.967, 12.896], [0.182, 3.675, 13.157]]}, "run_times": ["melt and quench of 2 cells with the learned potential PET-MAD, 64 runs (166 atoms): 2,293 to 5,320 s each on 4 vCPUs (AMD EPYC, Intel Xeon).", "r²SCAN relaxation, 128 runs (166 atoms): 128 to 1,080 s each on 16 vCPUs (AMD EPYC, Intel Xeon).", "HSE06 single point, 4 runs (166 atoms): 468 to 737 s each on 16 vCPUs (AMD EPYC, Intel Xeon)."]}